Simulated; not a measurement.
{"formula": "Zr3PtS", "space_group": "Cmcm", "property": "orbital make-up of the electronic states", "method": {"name": "r²SCAN, with Löwdin's projections of the states", "program": "our DFT code", "known_error": "In our tests on 61 crystals, our DFT code and VASP agreed within 0.05 eV on a centre and 1 point on a share nine times in ten, but another choice of orbitals often changes a share by 10 to 60% of itself, and typically moves a centre by 0.1 eV, or by 0.3 for an early metal's d and 0.7 for a metal's p."}, "notes": ["Our DFT code projects the states on free atoms' orbitals, made orthogonal by Löwdin's method, and our own script averages over energy, so counts and shares are approximate.", "A shell's centre is the mean energy of the middle 80% of its filled states, over all its element's atoms, and its marks are the means around their 10% and 90% points. Its count includes its share of the bonds, so a formally empty shell has one too.", "Energies are from the Fermi level, and states are counted down to −12 eV, or −17 for Zr 4d and S 3p. A shell may have gaps between its marks, so its centre is a mean and needn't be a level. Weight in a distant band can pull a mark far out, and the centre too.", "Densities of states are of both spins, and are converged to about 5%, except beside narrow peaks and in dips. Those at the Fermi level are averaged over about 0.1 eV, so beside a steep edge they take in its tail.", "The rest of the states lies in shells that aren't named, such as most elements' outer s, or in no orbital, as between the atoms. Most metals' empty p shells aren't projected on, so their neighbours' counts and shares take in part of that weight.", "These states are calculated without spin–orbit coupling, which would split Pt 5d."], "structure": {"cell": {"a": 3.595, "b": 11.687, "c": 9.427}, "sites": [["Zr", "4c", 0, 0.0701, 0.25], ["Zr", "8f", 0, 0.3536, 0.0673], ["Pt", "4c", 0, 0.7472, 0.25], ["S", "4a", 0, 0, 0]], "relaxed_in": "r²SCAN", "starting_structure": "a calculated one from the Open Quantum Materials Database"}, "values": {"filled_shells": {"Zr 4d": {"electrons_per_atom": 3.1, "centre_eV": -2.58, "lower_mark_eV": -6.4, "upper_mark_eV": -0.5}, "Pt 5d": {"electrons_per_atom": 8.8, "centre_eV": -4.2, "lower_mark_eV": -4.8, "upper_mark_eV": -3.1}, "S 3p": {"electrons_per_atom": 4.4, "centre_eV": -6.11, "lower_mark_eV": -7.0, "upper_mark_eV": -4.2}}, "states_at_the_fermi_level_per_eV_per_atom": 0.73, "mean_states_per_eV_per_atom_in_ranges_from_the_fermi_level": {"−1.5 to 0 eV": 0.69, "−0.3 to 0 eV": 0.55, "0 to 0.3 eV": 0.9, "0 to 1.5 eV": 0.79}, "shares_at_the_fermi_level_percent": {"Zr 4d": 79, "Pt 5d": 8, "S 3p": 2, "the rest": 11}, "states_at_the_fermi_level_per_eV_per_atom_of_its_element": {"Zr 4d": 0.96, "Pt 5d": 0.29, "S 3p": 0.058}}, "ground_state": {"method": "r²SCAN", "program": "our DFT code", "energy_above_hull_meV_per_atom": 0, "magnetic_order": "none"}, "notes_on_the_results": {"notes": ["Within 1.5 eV of the Fermi level the density of states, per eV and atom and averaged over about 0.1 eV, is highest (1.29) at −1.30 eV. It stays above half of that from −1.98 to −0.98 eV, which reaches beyond those 1.5 eV. Within 1.5 eV of the Fermi level it is lowest (0.42) at −0.35 eV."]}, "run_times": {"this_property": ["Our DFT code, r²SCAN single point with density of states (10 atoms, 400 k-points, 2,527-point k-mesh for the density of states): 33 s on 16 vCPUs (AMD EPYC)."]}}